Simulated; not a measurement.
{"formula": "Sr2Pb2HoCu3O8", "space_group": "P4/mmm", "property": "magnetic ordering temperature, exchange couplings and magnons", "method": {"name": "r²SCAN linear response, with a classical Monte Carlo", "program": "Our DFT code and UppASD 6.0.2"}, "notes": ["The spins are turned slightly, with all the electrons free to relax, and the energy is mapped on E = −Σ J e·e over pairs of unit vectors, so a positive J favours parallel spins.", "The magnons are from linear spin-wave theory without anisotropy.", "The response leaves out the U with which the crystal was relaxed.", "The Curie–Weiss temperature is much rougher than an ordering temperature, and can have the wrong sign where couplings compete.", "A coupling's neighbours are the number of such pairs that an atom of its first site has, on average.", "With the same couplings, quantum spins S would have mean-field and Curie–Weiss temperatures (S + 1)/S times as large as these classical ones.", "An element's sites are numbered as they come in the structure.", "The values leave out spin–orbit coupling.", "The remaining notes are on the crystal's structure and ground state.", "A real form can lie above another if it is made at high pressure or temperature. DFT can also misrank two forms, as r²SCAN puts rutile above anatase, and hcp Co above bcc.", "Ho is calculated as trivalent, with its 4f electrons held in the core, so their moment and levels are left out. Its PAW file is pslibrary's, regenerated with an added f projector that was set by agreement with VASP.", "VASP's runs for spin–orbit coupling didn't start from the ground state's filling of the orbitals, and with a U they may have ended in others.", "In our tests on ten oxides and oxychlorides of divalent Cu, the gap in r²SCAN with a U missed measured ones by 0.4 eV on average, and was from 1.0 too narrow to 0.4 too wide.", "The ground state's values with spin–orbit coupling are our DFT code's without it, plus the changes that VASP finds in r²SCAN+U, since our DFT code can't add it with our PAW files that hold 4f electrons in the core.", "r²SCAN+U can choose the wrong magnetic order, or give one to a crystal that really has none.", "Where Cu is beyond divalent, the gap and the moments can be false: r²SCAN with a U gave both to LaCuO₃, whose films are paramagnetic metals (Wang et al., arXiv:2504.07369, 2025)."], "caution": "Some of these results are doubtful; see the notes after them.", "structure": {"cell": {"a": 3.801, "c": 15.791}, "sites": [["Sr", "2g", 0, 0, 0.219], ["Pb", "2h", 0.5, 0.5, 0.386], ["Ho", "1a", 0, 0, 0], ["Cu", "1b", 0, 0, 0.5], ["Cu", "2h", 0.5, 0.5, 0.1035], ["O", "2g", 0, 0, 0.382], ["O", "2h", 0.5, 0.5, 0.2499], ["O", "4i", 0, 0.5, 0.0904]], "relaxed_in": "r²SCAN+U (U = 3 eV on Cu)", "starting_structure": "a calculated one from the Materials Project"}, "values": {"neel_temperature_without_4f_moments_K": 244, "mean_field_temperature_without_4f_moments_K": 413, "curie_weiss_temperature_without_4f_moments_K": -341, "model_keeps_the_order": true, "magnon_bandwidth_meV": 451, "fastest_magnon_speed_km_per_s": 140, "slowest_magnon_speed_km_per_s": 3.9, "mean_spins_with_what_they_induce_μB": {"Cu2": 0.64}, "chief_couplings": [{"pair": "Cu2–Cu2", "distance_Å": 3.27, "neighbours": 1, "spins": "opposed", "J_meV": -2.8}, {"pair": "Cu2–Cu2", "distance_Å": 3.8, "neighbours": 4, "spins": "opposed", "J_meV": -20.9}, {"pair": "Cu2–Cu2", "distance_Å": 5.01, "neighbours": 4, "spins": "parallel", "J_meV": 0.5}, {"pair": "Cu2–Cu2", "distance_Å": 5.38, "neighbours": 4, "spins": "parallel", "J_meV": 5.7}, {"pair": "Cu2–Cu2", "distance_Å": 7.6, "neighbours": 4, "spins": "parallel", "J_meV": -4.7}, {"pair": "Cu2–Cu2", "distance_Å": 8.5, "neighbours": 8, "spins": "opposed", "J_meV": -1.3}, {"pair": "Cu2–Cu2", "distance_Å": 10.75, "neighbours": 4, "spins": "parallel", "J_meV": 1.6}]}, "ground_state": {"method": "r²SCAN+U", "program": "our DFT code", "energy_above_hull_meV_per_atom": 16, "magnetic_order_without_4f_moments": "antiferromagnetic"}, "notes_on_the_results": {"notes": ["In this calculation it is an insulator. The 4f spins of Ho are left out, since those electrons are held in the core. So these results are for the other spins alone. In the real crystal the 4f spins couple to those, which can change the order, its temperature and its magnons, most where the other spins' own couplings are weak.", "All of one atom's couplings add up to: Cu2 +107 meV. In such a sum each counts as positive where it favours this order. The model fades them out between 7 and 14 Å, and each sum is of the faded ones, though the chief couplings are given whole. In the model, parallel spins lie 97 meV per spin above this order, with the structure held.", "In the model this order is stable against every small turn, so no spiral, canting or other order lies lower.", "In one direction its order has next to no stiffness, since its layers or chains are hardly coupled or since couplings cancel, and a lone layer or chain of such spins never quite orders. So the Monte Carlo's figure is only an estimate: the temperature at which the order spreads across the finite sample that was simulated, or across one of its layers. Whether and where the real crystal orders would depend on its anisotropy and on quantum fluctuations, which are left out.", "The response is on a k-mesh of 72 points, with a smearing of 0.05 eV.", "On Cu, r²SCAN's magnons are probably too high, as Sr₂CuO₂Cl₂'s are by nearly half.", "The remaining notes are on the crystal's structure and ground state.", "Another structure of this formula, one from the Materials Project in space group P2_1/c, lies 10 meV per atom below the crystal."]}, "run_times": {"this_property": ["Our DFT code, r²SCAN single point (32 atoms, 32 k-points, spin-polarised, light settings): 53 s on 4 vCPUs (AMD EPYC).", "Our DFT code, r²SCAN single point with exchange couplings (32 atoms, 72 k-points, spin-polarised): 3.9 min on 16 vCPUs (Intel Xeon).", "UppASD, classical Heisenberg Monte Carlo temperature scan with the model's ground state and spin waves (4 spins and 180 couplings per cell, supercells of some thousands of spins): 3.2 min on 2 vCPUs (AMD EPYC).", "Together these used 72 vCPU-minutes."]}}